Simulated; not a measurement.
{"formula": "RbBe2(BO3)F2", "space_group": "R32", "property": "Seebeck coefficient against doping and temperature", "of": {"carriers": "holes"}, "method": {"name": "Boltzmann equation at a constant relaxation time, on r²SCAN's bands with spin–orbit coupling", "program": "The DFT code and BoltzTraP2 26.3.1", "known_error": "In our only tests with gaps over 1 eV in r²SCAN, on three oxides and TiCoSb, whose gaps reach 2.2 eV, it fell short of all 14 measured coefficients, typically by a third."}, "notes": ["BoltzTraP2 interpolated the bands from 93 k-points that symmetry leaves distinct, and misses further points near the edges by about 1 meV.", "Each mass is that of one parabolic band with as many holes and the same conductivity or Seebeck coefficient.", "While one sign of carrier conducts, the coefficient depends on how the relaxation time changes with energy, and not on its length. The second set of values has scattering in proportion to the density of states, which in doped crystals missed measurements by more, nearly always falling short, and sometimes had the wrong sign.", "Doping only moves the Fermi level in the static crystal's bands, which is crude at 10²¹ per cm³. Phonon drag and polarons are left out, and whether the crystal can be so doped or so heated isn't calculated.", "The remaining notes are on the crystal's structure and ground state.", "The gap in r²SCAN is typically 20 to 30% too narrow, by our tests."], "caution": "Some of these results are doubtful; see the notes after them.", "structure": {"cell": {"a": 4.442, "c": 19.744}, "sites": [["Rb", "3a", 0, 0, 0], ["Be", "6c", 0, 0, 0.1952], ["B", "3b", 0, 0, 0.5], ["O", "9e", 0.3087, 0, 0.5], ["F", "6c", 0, 0, 0.2725]], "relaxed_in": "r²SCAN", "starting_structure": "a measured one from the Crystallography Open Database"}, "values": {"net_doping_per_cm3": [1e+18, 1e+19, 1e+20, 1e+21], "seebeck_coefficient_microvolt_per_K": {"300 K": [723, 525, 327, 135], "600 K": [790, 592, 394, 198], "900 K": [834, 636, 438, 242]}, "seebeck_coefficient_with_scattering_by_density_of_states_microvolt_per_K": {"300 K": [678, 481, 287, 110], "600 K": [752, 554, 356, 161], "900 K": [796, 598, 400, 203]}, "seebeck_coefficient_by_axis_microvolt_per_K": {"a": {"300 K": [723, 525, 327, 135], "600 K": [790, 591, 393, 198], "900 K": [833, 635, 437, 241]}, "c": {"300 K": [669, 472, 282, 163], "600 K": [848, 650, 455, 276], "900 K": [906, 708, 510, 315]}}, "conductivity_over_relaxation_time_1e18_per_ohm_m_s": {"300 K": [0.0079, 0.079, 0.79, 7.3], "600 K": [0.0061, 0.061, 0.6, 5.6], "900 K": [0.0046, 0.045, 0.45, 4.2]}, "conductivity_over_relaxation_time_by_axis_1e18_per_ohm_m_s": {"a": {"300 K": [0.012, 0.12, 1.2, 11], "600 K": [0.009, 0.09, 0.9, 8.3], "900 K": [0.0068, 0.068, 0.67, 6.3]}, "c": {"300 K": [0.00017, 0.0017, 0.015, 0.1], "600 K": [0.00013, 0.0013, 0.013, 0.13], "900 K": [0.00014, 0.0014, 0.014, 0.14]}}, "fermi_level_below_the_valence_band_top_eV": {"300 K": [-0.15, -0.09, -0.03, 0.04], "600 K": [-0.37, -0.25, -0.13, 0.0], "900 K": [-0.6, -0.43, -0.25, -0.06]}, "conductivity_mass_in_electron_masses": {"300 K": [3.5, 3.5, 3.6, 3.9], "600 K": [4.6, 4.6, 4.7, 5.1], "900 K": [6.2, 6.2, 6.2, 6.6]}, "seebeck_mass_in_electron_masses": {"300 K": [5.9, 5.9, 5.9, 5.3], "600 K": [5.0, 5.0, 5.0, 4.7], "900 K": [4.7, 4.7, 4.7, 4.6]}, "highest_power_factor_over_relaxation_time_1e10_W_per_m_K2_s": {"300 K": 14, "600 K": 22, "900 K": 25}, "doping_at_that_power_factor_per_cm3": {"300 K": 6e+20, "600 K": 1e+21, "900 K": 1e+21}, "seebeck_coefficient_at_that_power_factor_microvolt_per_K": {"300 K": 172, "600 K": 198, "900 K": 242}, "gap_of_these_bands_eV": 6.75}, "ground_state": {"method": "r²SCAN", "program": "dft", "energy_above_hull_meV_per_atom": 0, "magnetic_order": "none"}, "notes_on_the_results": {"notes": ["The bands have a gap of 6.75 eV, against a gap of 6.76 eV without spin–orbit coupling.", "Within 0.3 eV of their top, the valence bands have maxima at the zone-boundary point k = (0, 0, 1.5) (one valley, shared by 2 bands). Here k is in the reciprocal axes of the conventional cell. Valleys with a barrier of under 15 meV between them count as one.", "The values without an axis are for grains of all orientations side by side. It can conduct under 5% as well along c as it does at best, so the coefficient there is of little use.", "The highest power factor is sought among the dopings of 10¹⁷ to 10²¹ per cm³ that give the coefficient the carriers' own sign, and leave the Fermi level within 0.5 eV of the gap. At 600 and 900 K it is still rising at one of those limits."]}, "run_times": {"this_property": ["r²SCAN+SOC single point with band energies, 2 runs (9 atoms, 108 k-points): 8 s (bands at 48 k-points) and 10 s (bands at 55 k-points) on 16 vCPUs (AMD EPYC).", "r²SCAN+SOC single point with band energies (9 atoms, 108 k-points, bands at 18 k-points): 10 s on 4 vCPUs (AMD EPYC).", "BoltzTraP2, band interpolation and Boltzmann transport (9 atoms, 10 bands, 93 irreducible k-points): 7 s on 4 vCPUs (Intel Xeon).", "BoltzTraP2, band interpolation and search for valleys (9 atoms, 10 bands, 93 irreducible k-points): 3 s on 4 vCPUs (Intel Xeon).", "Together these used 6.1 vCPU-minutes."]}}